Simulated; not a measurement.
{"formula": "NaLiY2F8", "space_group": "Cmcm", "property": "electric field gradients and quadrupole couplings", "method": {"name": "r²SCAN", "program": "dft", "known_error": "In our tests on 74 crystals, 83 quadrupole couplings of various elements lay typically 10% from the measured ones, and within 25% four times in five, though small ones can be far off."}, "notes": ["The gradients are for atoms at rest. Vzz is the tensor's principal value of largest size. A coupling is the size of eQVzz/h, for the isotope's tabulated quadrupole moment Q (Stone, IAEA, INDC(NDS)-0833, 2021). A site's number counts its element's sites in the structure's order.", "The remaining notes are on the crystal's structure and ground state.", "The gap of a halide in r²SCAN is typically 25 to 35% too narrow, by our tests."], "caution": "Some of these results are doubtful; see the notes after them.", "values": {"sites": {"Na": {"Vzz_1e21_V_per_m2": 0.7, "asymmetry": 0.84, "Vzz_axis": "along c", "isotope": "23Na", "quadrupole_coupling_size_MHz": 1.76, "highest_NQR_line_MHz": 0.977}, "Li": {"Vzz_1e21_V_per_m2": -0.197, "asymmetry": 0.28, "isotope": "7Li", "quadrupole_coupling_size_MHz": 0.19, "highest_NQR_line_MHz": 0.096}, "Y": {"Vzz_1e21_V_per_m2": -4.28, "asymmetry": 0.07}, "F1": {"Vzz_1e21_V_per_m2": 1.8, "asymmetry": 0.91}, "F2": {"Vzz_1e21_V_per_m2": 2.14, "asymmetry": 0.04}, "F3": {"Vzz_1e21_V_per_m2": 4.14, "asymmetry": 0.3}, "F4": {"Vzz_1e21_V_per_m2": 1.98, "asymmetry": 0.83}}}, "structure": {"cell": {"a": 10.447, "b": 8.275, "c": 7.017}, "sites": [["Na", "4c", 0, 0.3388, 0.25], ["Li", "4a", 0, 0, 0], ["Y", "8g", 0.1864, 0.7358, 0.25], ["F", "4c", 0, 0.6067, 0.25], ["F", "4c", 0, 0.913, 0.25], ["F", "8g", 0.2175, 0.4712, 0.25], ["F", "16h", 0.1371, 0.1996, 0.0514]], "relaxed_in": "r²SCAN", "starting_structure": "a measured one from the Crystallography Open Database"}, "ground_state": {"method": "r²SCAN", "program": "dft", "energy_above_hull_meV_per_atom": 15, "magnetic_order": "none"}, "notes_on_the_results": {"notes": ["Where the asymmetry is near 1, Vzz's sign and axis say little."]}, "run_times": {"this_property": ["r²SCAN single point with electric field gradients (24 atoms, 144 k-points): 7 s on 16 vCPUs (AMD EPYC)."]}}